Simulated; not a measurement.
{"material": "amorphous SiO₂/largely crystalline HfO₂ with an oxide layer of 75% Al and 25% Lu", "family": "dipole layers between amorphous silica and largely crystalline hafnia", "design": {"dopant": "Al", "codopant": "Lu", "share": 25}, "added_cations_1e14_per_cm2": {"Al": 5.44, "Lu": 1.81}, "method": "Learned potentials made this structure. NEP89 quenched the two films, and PET-MAD relaxed them, and then, with every mass set to 25 u, melted the middle of the stack at 5000 K, held it at 3200 K for 4.5 ps, cooled it to 1400 K in 9 ps and then to 100 K, and relaxed it. r²SCAN at 500 eV (PAW, Γ point, dipole correction) then relaxed it for up to 12 steps, towards 0.12 eV/Å. Atoms tagged 0 stayed where the potentials put them, and those tagged 2 moved as one body. The undoped stacks' and crystalline oxides' values were calculated beforehand in the DFT code, with the same PAW files. A threshold shift is the vacuum step of a blank, which is the same stack with a layer of HfO₂, less this stack's.", "check_against_measurements": "This method missed its check: for six elements, differences between mean shifts were 0.32 V off, where 0.25 was allowed and predicting no change gives 0.44. That supports a large change's direction, and not its size. The other quantities are unchecked. Measured with Al alone, in other stacks: +40 mV for each 10¹⁴/cm² (Suarez-Segovia et al., IEEE Electron Device Letters), and +0.12 V for 0.56 nm of its oxide (Zheng et al., IEEE Transactions on Electron Devices, 2022). No measured shift was compared for Lu.", "limits": "There is no silicon channel, gate metal or fixed charge, and the layer was put at the interface by hand. The potentials have no explicit long-range electrostatics. PET-MAD's energies favour large dipoles more than r²SCAN's do, so it probably exaggerates differences between layers. The slab's free faces can set its gap. The melt's height is fixed by an assumed volume for each oxide, which the added thickness mostly repeats.", "note": "This is one small glass. Its step scatters from glass to glass by 0.6 to 1.2 V, depending on the layer, so only the mean of many is a prediction. A state's shares are as the DFT code divides it among the atoms, and another division would give other shares.", "zero_of_the_shifts": "The blank only adds HfO₂ to HfO₂, which should shift nothing, yet its vacuum step lies 0.26 ± 0.05 V from that of the stack with no layer, for an unknown cause. So the zero of these shifts is unsure by about that much, and those from the blank were mostly more negative than the measured ones. This layer's mean shift is negative from the blank and positive from the stack with no layer, so the calculation doesn't show which way it moves a threshold.", "threshold_shift_of_all_cells_V": {"mean": -0.041, "standard_error": 0.077, "cells": 127, "mean_from_the_stack_with_no_layer": 0.223}, "r2SCAN": {"vacuum_step_hafnia_less_silica_eV": -1.959, "slab_gap_eV": 3.552, "highest_filled_state_shares": {"O": 0.92, "Si": 0.0, "Hf": 0.01, "Al": 0.04, "Lu": 0.03}, "lowest_empty_state_shares": {"O": 0.39, "Si": 0.0, "Hf": 0.61, "Al": 0.0, "Lu": 0.0}, "threshold_shift_V": 0.788, "largest_force_left_eV_per_angstrom": 0.106, "dopants": {"Al": {"effective_coordination_number": 4.67, "oxygen_bond_angstrom": 1.849, "share_of_its_oxygens_on_Si": 0.0, "share_of_its_oxygens_on_Hf": 0.8}, "Lu": {"effective_coordination_number": 3.93, "oxygen_bond_angstrom": 2.127, "share_of_its_oxygens_on_Si": 0.12, "share_of_its_oxygens_on_Hf": 0.62}}, "Si_O_Si_bridges": 47, "oxygens_on_one_Si": 2, "O_O_bonds": 0}, "structure_from_the_learned_potentials": {"cell_angstrom": [10.5, 10.5, 29.0], "elements": "O O O O O Si Si O O O O O O O Si O O Si O O O Si Si Si Si O O Si O O O Si O Si O O O O O O O Si O O O Si O Si O O Si Si O O Si O Si O O Si Si O O O Si O Si O O Si O Si Hf Hf Hf Hf Hf O O O O Hf O O Hf O Hf Hf Hf O O O O Hf O Hf O O O O O O O O O O O O O O O Hf Hf O Hf O Hf O O O Hf O Hf O O O O Hf O Hf O Hf Hf Hf O O O O O O O O O Hf Al O Lu O Lu Al O O O O O O Al Al Al O O Al O O", "tags": "11101111001111100001111010001011000001101101100001000001001011000110000121212121212221212211122211122221221121121221221211112211111121221221221111111111111111111111", "positions_angstrom": [[3.082, 8.532, 12.847], [2.308, 7.5, 10.532], [2.241, 4.547, 10.194], [6.349, 4.383, 5.943], [6.861, 9.008, 9.403], [3.157, 7.207, 11.88], [2.063, 4.372, 11.793], [4.71, 7.129, 11.478], [3.03, 7.819, 6.295], [0.044, 4.913, 8.674], [10.431, 0.156, 10.289], [8.242, 3.686, 12.213], [8.047, 10.363, 11.31], [6.273, 5.172, 11.753], [2.929, 10.109, 12.359], [4.617, 9.996, 6.464], [5.6, 1.878, 5.949], [1.66, 4.864, 8.73], [2.139, 3.711, 7.698], [2.601, 5.78, 12.496], [7.29, 7.711, 11.631], [6.747, 3.638, 11.61], [2.458, 8.848, 9.624], [7.954, 4.515, 6.207], [6.182, 6.624, 11.101], [3.749, 8.804, 8.644], [10.024, 2.492, 7.629], [2.183, 3.877, 6.077], [6.654, 3.034, 10.082], [4.959, 3.397, 8.023], [9.862, 9.72, 12.976], [9.674, 3.177, 11.663], [3.728, 3.622, 5.647], [8.817, 10.15, 6.343], [9.662, 0.844, 5.612], [1.021, 2.878, 5.481], [1.15, 9.013, 8.642], [5.652, 2.801, 12.48], [6.399, 6.464, 9.496], [2.187, 6.271, 8.135], [0.482, 4.069, 12.088], [4.263, 2.165, 11.907], [5.723, 0.973, 8.422], [9.321, 8.44, 10.005], [2.563, 10.016, 10.758], [6.803, 7.678, 8.494], [1.872, 5.429, 5.668], [10.202, 9.527, 9.126], [5.679, 7.827, 7.325], [4.227, 0.612, 12.356], [5.149, 3.364, 6.395], [10.038, 2.383, 6.001], [9.385, 9.998, 7.845], [8.171, 4.303, 7.823], [5.798, 0.552, 6.84], [4.25, 2.195, 10.28], [9.48, 3.697, 8.571], [8.848, 3.365, 5.461], [9.86, 1.702, 12.263], [4.233, 8.568, 7.13], [7.884, 8.895, 10.67], [9.439, 3.115, 10.061], [7.244, 10.468, 6.46], [8.555, 5.945, 5.691], [9.135, 7.288, 6.41], [3.0, 3.144, 12.345], [5.431, 2.382, 9.197], [8.223, 7.359, 7.769], [0.26, 7.228, 6.588], [1.817, 6.752, 6.623], [8.934, 8.699, 5.609], [9.628, 0.186, 11.731], [0.999, 1.322, 23.103], [5.445, 4.658, 19.404], [3.594, 3.072, 22.018], [2.67, 3.037, 18.15], [8.842, 6.572, 21.994], [3.974, 3.118, 19.869], [2.477, 4.821, 21.722], [6.277, 6.207, 15.574], [7.722, 4.823, 21.71], [10.268, 3.055, 16.307], [4.964, 3.076, 23.491], [7.406, 10.066, 23.528], [6.258, 1.32, 23.114], [9.113, 9.992, 19.221], [3.594, 6.574, 22.015], [6.01, 1.66, 15.708], [8.84, 10.072, 21.994], [2.151, 3.07, 23.539], [7.389, 1.124, 14.532], [4.07, 8.499, 17.964], [3.886, 10.089, 19.91], [6.259, 4.822, 23.111], [10.209, 3.072, 23.47], [1.003, 4.819, 23.105], [9.129, 1.941, 17.705], [1.212, 2.985, 19.594], [4.127, 1.846, 15.049], [5.004, 1.328, 21.532], [5.004, 8.322, 21.531], [7.408, 6.572, 23.526], [2.149, 6.572, 23.531], [0.14, 1.342, 15.294], [7.723, 8.321, 21.707], [10.251, 1.325, 21.513], [7.239, 4.794, 18.042], [9.174, 3.043, 19.982], [10.252, 8.326, 21.515], [6.291, 3.62, 15.86], [1.108, 10.112, 19.767], [6.26, 8.319, 23.11], [2.684, 6.708, 18.18], [7.407, 3.073, 23.528], [1.003, 8.323, 23.102], [1.791, 4.933, 18.074], [3.592, 10.075, 22.014], [4.963, 10.075, 23.486], [6.468, 10.041, 19.647], [2.148, 10.072, 23.535], [2.273, 1.127, 15.239], [4.299, 4.58, 17.725], [5.363, 1.226, 19.36], [6.407, 6.459, 19.696], [10.21, 6.573, 23.469], [4.963, 6.574, 23.491], [3.418, 6.817, 16.172], [5.397, 8.28, 19.495], [3.903, 6.57, 19.793], [2.602, 10.12, 18.29], [1.437, 8.364, 17.917], [0.269, 4.838, 19.479], [8.84, 3.073, 21.995], [10.416, 1.318, 19.312], [2.476, 1.324, 21.72], [10.251, 4.82, 21.517], [1.356, 1.224, 17.802], [2.478, 8.326, 21.721], [5.002, 4.827, 21.532], [1.186, 6.674, 19.748], [10.207, 10.078, 23.468], [7.722, 1.321, 21.716], [9.138, 6.69, 19.658], [0.071, 8.353, 19.427], [7.089, 7.916, 16.195], [8.343, 6.637, 16.742], [9.077, 0.014, 14.768], [8.948, 4.102, 15.41], [4.597, 5.014, 15.675], [7.795, 6.531, 18.47], [6.564, 2.892, 19.4], [2.883, 9.906, 16.132], [8.285, 9.391, 16.396], [3.896, 1.336, 17.949], [1.912, 3.12, 16.148], [6.93, 8.189, 18.075], [4.069, 8.507, 16.113], [8.183, 3.308, 18.544], [7.588, 5.037, 16.102], [6.529, 0.851, 17.544], [9.719, 4.353, 17.909], [7.625, 9.95, 18.051], [1.992, 0.361, 13.43], [5.673, 8.85, 15.637]]}, "structure_after_r2SCAN": {"cell_angstrom": [10.5, 10.5, 29.0], "elements": "O O O O O Si Si O O O O O O O Si O O Si O O O Si Si Si Si O O Si O O O Si O Si O O O O O O O Si O O O Si O Si O O Si Si O O Si O Si O O Si Si O O O Si O Si O O Si O Si Hf Hf Hf Hf Hf O O O O Hf O O Hf O Hf Hf Hf O O O O Hf O Hf O O O O O O O O O O O O O O O Hf Hf O Hf O Hf O O O Hf O Hf O O O O Hf O Hf O Hf Hf Hf O O O O O O O O O Hf Al O Lu O Lu Al O O O O O O Al Al Al O O Al O O", "tags": "11101111001111100001111010001011000001101101100001000001001011000110000121212121212221212211122211122221221121121221221211112211111121221221221111111111111111111111", "positions_angstrom": [[3.101, 8.509, 12.827], [2.296, 7.484, 10.52], [2.23, 4.543, 10.195], [6.349, 4.383, 5.943], [6.863, 9.022, 9.377], [3.14, 7.177, 11.864], [2.009, 4.37, 11.783], [4.688, 7.053, 11.476], [3.03, 7.819, 6.295], [0.044, 4.913, 8.674], [10.439, 0.187, 10.243], [8.198, 3.585, 12.235], [8.045, 10.418, 11.248], [6.36, 5.189, 11.75], [2.92, 10.078, 12.312], [4.617, 9.996, 6.464], [5.6, 1.878, 5.949], [1.66, 4.864, 8.73], [2.139, 3.711, 7.698], [2.559, 5.766, 12.492], [7.248, 7.769, 11.622], [6.715, 3.625, 11.612], [2.453, 8.826, 9.607], [7.954, 4.515, 6.207], [6.187, 6.633, 11.1], [3.749, 8.804, 8.644], [10.024, 2.492, 7.629], [2.183, 3.877, 6.077], [6.614, 3.019, 10.094], [4.959, 3.397, 8.023], [9.848, 9.634, 12.847], [9.641, 3.151, 11.657], [3.728, 3.622, 5.647], [8.817, 10.15, 6.343], [9.662, 0.844, 5.612], [1.021, 2.878, 5.481], [1.15, 9.013, 8.642], [5.557, 2.855, 12.473], [6.396, 6.474, 9.5], [2.187, 6.271, 8.135], [0.428, 4.084, 12.077], [4.196, 2.166, 11.886], [5.723, 0.973, 8.422], [9.316, 8.455, 10.013], [2.564, 9.998, 10.726], [6.803, 7.678, 8.494], [1.872, 5.429, 5.668], [10.202, 9.527, 9.126], [5.679, 7.827, 7.325], [4.197, 0.61, 12.338], [5.149, 3.364, 6.395], [10.038, 2.383, 6.001], [9.385, 9.998, 7.845], [8.171, 4.303, 7.823], [5.798, 0.552, 6.84], [4.2, 2.19, 10.261], [9.48, 3.697, 8.571], [8.848, 3.365, 5.461], [9.892, 1.682, 12.246], [4.233, 8.568, 7.13], [7.874, 8.93, 10.651], [9.404, 3.115, 10.059], [7.244, 10.468, 6.46], [8.555, 5.945, 5.691], [9.135, 7.288, 6.41], [2.928, 3.131, 12.336], [5.401, 2.374, 9.196], [8.223, 7.359, 7.769], [0.26, 7.228, 6.588], [1.817, 6.752, 6.623], [8.934, 8.699, 5.609], [9.636, 0.189, 11.673], [0.953, 1.058, 22.904], [5.368, 4.412, 19.2], [3.548, 2.809, 21.819], [2.599, 2.804, 17.973], [8.796, 6.309, 21.796], [3.903, 2.869, 19.678], [2.431, 4.557, 21.524], [6.165, 5.94, 15.369], [7.676, 4.56, 21.512], [10.147, 2.876, 16.115], [4.919, 2.813, 23.293], [7.361, 9.803, 23.329], [6.213, 1.057, 22.916], [9.038, 9.734, 19.002], [3.549, 6.31, 21.817], [5.877, 1.433, 15.562], [8.794, 9.808, 21.795], [2.105, 2.806, 23.34], [7.242, 0.896, 14.382], [3.991, 8.224, 17.753], [3.826, 9.817, 19.707], [6.213, 4.558, 22.913], [10.163, 2.808, 23.271], [0.957, 4.556, 22.906], [9.045, 1.708, 17.511], [1.128, 2.72, 19.383], [3.98, 1.752, 14.967], [4.958, 1.065, 21.334], [4.958, 8.059, 21.332], [7.362, 6.309, 23.327], [2.104, 6.309, 23.333], [0.028, 1.127, 15.174], [7.677, 8.058, 21.508], [10.205, 1.062, 21.314], [7.149, 4.546, 17.874], [9.106, 2.791, 19.785], [10.206, 8.062, 21.316], [6.211, 3.365, 15.742], [1.036, 9.854, 19.562], [6.215, 8.056, 22.911], [2.607, 6.451, 17.983], [7.361, 2.81, 23.329], [0.957, 8.06, 22.904], [1.71, 4.684, 17.916], [3.546, 9.812, 21.816], [4.917, 9.812, 23.288], [6.403, 9.778, 19.458], [2.102, 9.809, 23.337], [2.148, 0.945, 15.172], [4.202, 4.347, 17.542], [5.298, 0.964, 19.166], [6.335, 6.209, 19.518], [10.164, 6.31, 23.27], [4.917, 6.31, 23.292], [3.309, 6.55, 15.966], [5.313, 8.021, 19.297], [3.831, 6.313, 19.598], [2.538, 9.855, 18.095], [1.36, 8.107, 17.711], [0.185, 4.595, 19.28], [8.794, 2.809, 21.796], [10.348, 1.064, 19.093], [2.43, 1.061, 21.521], [10.206, 4.557, 21.318], [1.306, 0.954, 17.585], [2.432, 8.062, 21.523], [4.956, 4.563, 21.333], [1.117, 6.436, 19.552], [10.161, 9.814, 23.27], [7.677, 1.058, 21.518], [9.067, 6.426, 19.455], [0.005, 8.102, 19.224], [6.966, 7.644, 15.998], [8.23, 6.385, 16.552], [8.96, -0.186, 14.638], [8.829, 3.888, 15.194], [4.482, 4.724, 15.45], [7.706, 6.283, 18.279], [6.488, 2.635, 19.209], [2.817, 9.669, 15.955], [8.16, 9.123, 16.211], [3.83, 1.091, 17.762], [1.773, 2.935, 16.003], [6.826, 7.928, 17.882], [3.957, 8.241, 15.897], [8.098, 3.058, 18.359], [7.48, 4.798, 15.914], [6.447, 0.593, 17.365], [9.617, 4.127, 17.723], [7.531, 9.68, 17.862], [1.916, 0.29, 13.335], [5.56, 8.564, 15.422]]}, "run_times": ["melt and quench of 2 cells with the learned potential PET-MAD, 64 runs (164 atoms): 2,126 to 6,002 s each on 4 vCPUs (AMD EPYC, Intel Xeon).", "r²SCAN relaxation, 128 runs (164 atoms): 113 to 1,000 s each on 16 vCPUs (AMD EPYC, Intel Xeon).", "HSE06 single point, 4 runs (164 atoms): 379 to 558 s each on 16 vCPUs (AMD EPYC)."]}